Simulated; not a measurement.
{"title": "Further dissociation, on bare Ru(0001): first ZnEt₂ dissociates at its bond to Et; and in this step the fragment gives Et to the face", "sort": "further dissociation", "process": "Steps of this sort occur in chemical vapour and atomic layer deposition. These molecules and this surface are one of many combinations that were calculated for comparison, and need not be a working process.", "equation": "ZnEt* → Zn* + Et*", "notation": "A star marks what is bound to the surface. Et is ethyl.", "surface": "bare Ru(0001), carrying the product of ZnEt₂ → ZnEt* + Et*. Its Zn atom is bonded to three Ru of the face's own", "molecules": ["ZnEt₂, diethylzinc (DEZ)"], "series": [{"series": "on several surfaces: first ZnEt₂ dissociates at its bond to Et; and in this step the fragment gives Et to the face", "what_changes": "the surface", "here": "bare Ru(0001)"}, {"series": "on bare Ru(0001): ZnEt₂ loses one Et after another, the first as it arrives from the gas", "what_changes": "the number of ligands already lost", "here": 1}], "method": {"slab": "The slab was cut from the bulk crystal, with 4 atomic layers. The lowest 2 are held at the bulk's places. The cell has r²SCAN+rVV10's own lattice constants. For this record DFT relaxed all but the 32 held atoms of the slab's 79 (Ru₆₄ZnC₄H₁₀), in a periodic cell of 10.79 by 10.79 Å at 120° (1.01 nm²) that is 25 Å high.", "dft": "Plane-wave PAW DFT in our DFT code, with a cutoff of 510 eV (around which the plane waves fade out), a 3×3 mesh of k-points shifted from Γ by 0.5 and 0.5 of a step, Gaussian smearing of 0.2 eV and a dipole correction. Structures were converged on r²SCAN+rVV10's own forces, to 0.03 eV/Å unless a doubt says otherwise, by our optimiser, in which a learned potential only chooses the next point. Each energy is then a single point with a search for lower electronic states, magnetic ones included. The values in rev-vdW-DF2 and RPBE are such single points on r²SCAN+rVV10's structures, and not those methods' own minima or saddles. RPBE has no dispersion term, so can put a state that dispersion binds, as it does a large adsorbed molecule, far too high.", "search": "Paths were searched with the potential PET-MAD (PET-MAD-S 1.6, learned from r²SCAN without spin), with D3(BJ) added. From 3 choices of reacting atoms it relaxed 224 poses with the bonds half made, tried to climb from 32 of them to saddles, and drove the bonds from 20 other starts, and found 22 paths, repeats included. A second learned potential made 150 further searches for saddles. 8 of the lowest paths were then tried in DFT. The record gives one that runs downhill from the gas if there is one, and otherwise the lowest, preferring those without side reactions. Each saddle has a negative curvature in DFT, and was followed down on both sides. A lower path, or another reaction altogether, may exist.", "zero_point_terms": "They are harmonic, from the vibrations of 11 atoms at and around the reacting bonds, with all the others held. Each is for r²SCAN+rVV10's own states, and needn't suit a method whose value is between others.", "warnings": "The optimiser's points go through the program's interface for dynamics, which can warn of a trajectory's energy whenever the search jumps to an unrelated structure. A real change of electronic state at a given structure shows against its single point, and is then listed as a doubt."}, "known_errors": ["This sort of step hasn't been checked against measurements. Where 17 of our saddles' energies from the gas were set against experiments, mostly for small molecules on silicon and metals, r²SCAN+rVV10 was off by 0.38 eV on average (70% of their mean size), and too low in 16. On the same structures the error was 0.30 eV (55%) in rev-vdW-DF2, 0.28 eV (51%) in RPBE.", "In 97 random steps of this kind, searched with one potential, a second search with twice the tries found a path more than 0.1 eV lower, or one with no barrier, in 16, where barriers averaged 0.9 eV. Three slower ones hadn't ended, and neither search can find a mechanism that wasn't among its routes.", "On our structures, mostly of non-metals, VASP's single points repeated 133 of r²SCAN+rVV10's barriers to 0.008 eV on average (1% of their mean size), and 159 reaction energies to 0.012 eV (1%). A finer k-mesh moved such values by under 0.01 eV on average (under 1%), and by 0.17 eV at most.", "Energies are electronic ones, extrapolated to no smearing, with no zero-point, thermal or entropy terms and no spin–orbit coupling. They hold for this slab and coverage, and the slab's size wasn't varied for this case."], "reacting_bonds": {"site_and_mechanism": "towards a Ru atom bonded to nine Ru and one Zn", "bonds_to_break": ["Zn65–C74"], "pairs_that_the_search_drew_together": ["C74–Ru64"]}, "outcome": "One saddle was found on the path.", "values": [{"quantity": "barrier", "definition": "The energy of the saddle less that of the surface before the step.", "eV": {"r²SCAN+rVV10": 0.38, "rev-vdW-DF2": 0.45, "RPBE": 0.78}, "agreement": "The slab's 2 methods with dispersion span 0.07 eV, or 18% of r²SCAN+rVV10's value.", "zero_point_term_to_add_eV": {"r²SCAN+rVV10": -0.04}}, {"quantity": "reverse barrier", "definition": "The energy of the saddle less that of the path's end.", "eV": {"r²SCAN+rVV10": 0.49, "rev-vdW-DF2": 0.52, "RPBE": 0.21}, "agreement": "The slab's 2 methods with dispersion span 0.03 eV, or 6% of r²SCAN+rVV10's value.", "zero_point_term_to_add_eV": {"r²SCAN+rVV10": 0.0}}, {"quantity": "reaction energy", "definition": "The energy of the path's end less that of the surface before the step. It's negative where the step releases energy. The product is the minimum in which this path ends, and may not be the lowest.", "eV": {"r²SCAN+rVV10": -0.11, "rev-vdW-DF2": -0.06, "RPBE": 0.57}, "agreement": "The slab's 2 methods with dispersion agree on the sign, and span 0.05 eV, or 45% of r²SCAN+rVV10's value. RPBE, without dispersion, has the opposite sign to r²SCAN+rVV10.", "zero_point_term_to_add_eV": {"r²SCAN+rVV10": -0.05}}, {"quantity": "reaction energy to the lowest product found", "definition": "The same equation's energy, to the lowest product of a separate search over sites and conformers, which a learned potential proposed and DFT relaxed. No path to that product was calculated. This case's series take this value. Its route or site, before it relaxed: towards a Ru atom bonded to nine Ru and one Zn. In it Zn65 is bonded to Ru58, Ru59 and Ru63; C74 is bonded to H78, H79, C73, Ru64, Ru49 and Ru61.", "eV": {"r²SCAN+rVV10": -0.26, "rev-vdW-DF2": -0.24, "RPBE": 0.32}, "agreement": "The slab's 2 methods with dispersion agree on the sign, and span 0.02 eV, or 8% of r²SCAN+rVV10's value. RPBE, without dispersion, has the opposite sign to r²SCAN+rVV10."}], "rate_constants": {"about": "log₁₀ of rates in s⁻¹ over one saddle at one site, by harmonic transition-state theory. Each takes its method's energies, and r²SCAN+rVV10's quantum vibrations of the atoms that the zero-point terms cover, with those under 50 cm⁻¹ raised to that. The spread is that of the methods with dispersion. It isn't the whole error, since tunnelling, other paths, anharmonic motion and the other atoms' entropy are left out. None is given where a barrier is too low for the theory, or from a molecule that the method binds by under 3kT. They haven't been checked against measurements, and aren't rates of growth or etching.", "tables": [{"of": "From the surface before the step over the saddle.", "rates": [{"celsius": 100, "log10_per_second": {"r²SCAN+rVV10": 7.5, "rev-vdW-DF2": 6.5, "RPBE": 2.1}, "spread_in_decades": 1.0}, {"celsius": 200, "log10_per_second": {"r²SCAN+rVV10": 8.5, "rev-vdW-DF2": 7.7, "RPBE": 4.2}, "spread_in_decades": 0.8}, {"celsius": 300, "log10_per_second": {"r²SCAN+rVV10": 9.1, "rev-vdW-DF2": 8.5, "RPBE": 5.6}, "spread_in_decades": 0.6}, {"celsius": 400, "log10_per_second": {"r²SCAN+rVV10": 9.6, "rev-vdW-DF2": 9.0, "RPBE": 6.6}, "spread_in_decades": 0.6}]}, {"of": "Backwards from the path's end over the saddle.", "rates": [{"celsius": 100, "log10_per_second": {"r²SCAN+rVV10": 6.6, "rev-vdW-DF2": 6.2, "RPBE": 10.3}, "spread_in_decades": 0.4}, {"celsius": 200, "log10_per_second": {"r²SCAN+rVV10": 8.1, "rev-vdW-DF2": 7.8, "RPBE": 11.0}, "spread_in_decades": 0.3}, {"celsius": 300, "log10_per_second": {"r²SCAN+rVV10": 9.1, "rev-vdW-DF2": 8.8, "RPBE": 11.5}, "spread_in_decades": 0.3}, {"celsius": 400, "log10_per_second": {"r²SCAN+rVV10": 9.7, "rev-vdW-DF2": 9.5, "RPBE": 11.8}, "spread_in_decades": 0.2}]}]}, "states": {"about": "All of these are r²SCAN+rVV10's, unless a key names another method. An atom's number is its place in the cell, and a bonded neighbour is any atom within about 1.3 times the sum of the covalent radii, which at a saddle can be a mere contact. Energies count from the surface before the step, with any arriving gas far away. An imaginary wavenumber is from DFT's curvature along a direction that the optimiser's model gave, so its size is a lower limit. A d band's centre is taken from 10 eV below the Fermi level to 5 eV above. The dipole is the whole cell's, and is positive where its positive end is on top.", "in_order": [{"state": "the surface before the step", "is": "a minimum", "energy_eV": 0.0, "lengths_Å": {"Zn65–C74": 1.96, "C74–Ru64": 4.37}, "bonded_neighbours_Å": {"Ru64": "9 Ru at 2.58 to 2.73, Zn65 2.63", "Zn65": "C74 1.96, Ru64 2.63, Ru60 2.66, Ru59 2.69", "C74": "H79 1.09, H78 1.09, C73 1.53, Zn65 1.96"}, "bader_charges_e": {"Ru64": -0.13, "Zn65": 0.49, "C74": -0.28}, "work_function_eV": 4.64, "d_band_centres_from_the_fermi_level_eV": {"Ru64": -1.71, "Zn65": -6.51}, "dipole_e_Å": 0.3}, {"state": "the path's start", "is": "a minimum", "energy_eV": 0.01, "lengths_Å": {"Zn65–C74": 1.96, "C74–Ru64": 4.24}, "other_bonds_since_the_reactants": "Ru63–Zn65 formed, and Ru60–Zn65 parted"}, {"state": "the saddle", "is": "a saddle", "energy_eV": 0.38, "lengths_Å": {"Zn65–C74": 2.04, "C74–Ru64": 2.76}, "imaginary_wavenumber_per_cm": 106, "bonded_neighbours_Å": {"Ru64": "Zn65 2.48, 9 Ru at 2.59 to 2.84", "Zn65": "C74 2.04, Ru59 2.48, Ru64 2.48, Ru63 2.64", "C74": "H78 1.10, H79 1.10, C73 1.52, Zn65 2.04"}, "bader_charges_e": {"Ru64": 0.0, "Zn65": 0.42, "C74": -0.33}, "work_function_eV": 4.12, "dipole_e_Å": 0.58, "other_bonds_since_the_reactants": "Ru63–Zn65 formed, and Ru60–Zn65 parted"}, {"state": "the path's end", "is": "a minimum", "energy_eV": -0.11, "lengths_Å": {"Zn65–C74": 3.22, "C74–Ru64": 2.19}, "bonded_neighbours_Å": {"Ru64": "C74 2.19, 9 Ru at 2.60 to 2.83, Zn65 2.72", "Zn65": "Ru59 2.46, Ru63 2.48, Ru64 2.72", "C74": "H79 1.10, H78 1.16, C73 1.52, Ru64 2.19, Ru49 2.35"}, "bader_charges_e": {"Ru64": 0.07, "Zn65": 0.18, "C74": -0.26}, "work_function_eV": 3.92, "dipole_e_Å": 0.68, "other_bonds_since_the_reactants": "Ru49–C74, Ru49–H78 and Ru63–Zn65 formed, and Ru60–Zn65 parted"}]}, "structures": {"about": "Positions in Å of the reacting groups and the atoms that hold them, with the vacuum along +z. The slab is periodic in its plane, so two bonded atoms may be printed a cell apart. The minima and saddles are r²SCAN+rVV10's.", "the path's start": "Ru49 6.74 10.10 12.30; Ru59 4.01 5.44 12.30; Ru63 6.73 5.44 12.32; Ru64 5.39 7.81 12.31; Zn65 5.40 6.19 14.44; C73 3.98 7.70 16.42; C74 4.91 6.50 16.31; H78 5.82 6.65 16.89; H79 4.43 5.59 16.68", "the saddle": "Ru49 6.76 10.13 12.29; Ru59 3.98 5.40 12.30; Ru63 6.76 5.41 12.32; Ru64 5.41 7.86 12.35; Zn65 5.20 6.29 14.26; C73 4.32 8.87 15.61; C74 5.54 8.12 15.10; H78 6.29 8.79 14.66; H79 6.09 7.62 15.91", "the path's end": "Ru49 6.74 10.09 12.32; Ru59 3.95 5.44 12.29; Ru63 6.79 5.44 12.30; Ru64 5.41 7.86 12.42; Zn65 5.34 5.87 14.27; C73 4.60 9.58 14.96; C74 5.82 9.05 14.22; H78 6.58 9.93 14.19; H79 6.40 8.38 14.86"}, "run_times": ["search for the lowest product with the learned potential PET-MAD and D3(BJ), 2 runs (79 atoms): 237 to 330 s each on 16 vCPUs (AMD EPYC).", "first guesses at the step's saddles with the learned potential PET-MAD and D3(BJ), 2 runs (79 atoms): 232 to 486 s each on 16 vCPUs (AMD EPYC, Intel Xeon).", "relaxations with a learned potential, and not DFT, 2 runs (79 atoms): 12 to 39 s each on one shared H100.", "checks of the proposed structures with the learned potential PET-MAD and D3(BJ), 3 runs (79 atoms): 24 to 110 s each on 8 vCPUs (AMD EPYC, Intel Xeon).", "r²SCAN+rVV10 relaxation in our DFT code, with the learned potential PET-MAD choosing the steps, 11 runs (64 to 79 atoms): 105 to 922 s each on 16 vCPUs (AMD EPYC, Intel Xeon).", "r²SCAN+rVV10 single point in our DFT code, with a search for lower electronic states, 14 runs (64 to 79 atoms): 520 to 4,265 s each on 16 vCPUs (AMD EPYC, Intel Xeon, Intel Xeon 6975P-C).", "r²SCAN+rVV10 relaxation of a molecule in our DFT code, with the learned potential PET-MAD choosing the steps (15 atoms): 26 s on 8 vCPUs (AMD EPYC).", "r²SCAN+rVV10 single point of a molecule in our DFT code, with a search for lower electronic states (15 atoms): 30 s on 8 vCPUs (AMD EPYC).", "search for the step's paths with the learned potential PET-MAD and D3(BJ) (79 atoms): 2,086 s on 16 vCPUs (AMD EPYC).", "searches for saddles and their ends with a learned potential, and not DFT, 3 runs (79 atoms): 21 to 101 s each on one shared H100.", "turning groups about their bonds, with no energies: 2 s on 4 vCPUs (Intel Xeon).", "r²SCAN+rVV10 search for saddles and their ends in our DFT code, with the learned potential PET-MAD choosing the steps (79 atoms): 4,332 s on 16 vCPUs (AMD EPYC).", "rev-vdW-DF2 single point in our DFT code, with a search for lower electronic states, 2 runs (79 atoms): 340 to 351 s each on 16 vCPUs (AMD EPYC).", "RPBE single point in our DFT code, with a search for lower electronic states, 2 runs (79 atoms): 360 to 1,797 s each on 16 vCPUs (Intel Xeon).", "rev-vdW-DF2 single points on 2 structures in our DFT code, with a search for lower electronic states (79 atoms): 673 s on 16 vCPUs (AMD EPYC).", "RPBE single points on 2 structures in our DFT code, with a search for lower electronic states (79 atoms): 1,176 s on 16 vCPUs (Intel Xeon).", "r²SCAN+rVV10 force constants by finite differences in our DFT code, 3 runs (79 atoms): 1,680 to 4,661 s each on 16 vCPUs (AMD EPYC, AMD EPYC 9755)."]}